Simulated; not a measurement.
{"formula": "K2BaGeO4", "space_group": "I-4", "property": "band gap", "method": {"name": "HSE06, without phonons or spin–orbit coupling, but for the values that name the coupling", "program": "dft", "known_error": "In our tests on crystals other than halides to which it gave 4 to 6 eV, HSE06 missed 14 measured band gaps by 0.4 eV on average, nearly always too narrow, and 28 edges of absorption by as much, either way."}, "notes": ["HSE06's band edges were sought on its k-mesh, at points where the ground state's bands lie at or near their edges, and where its own levels pointed to a narrower gap. So a place that symmetry doesn't fix is usually taken from those bands, and is only rough.", "Coordinates of k are in the reciprocal axes of the conventional cell."], "values": {"band_gap_eV": 4.5, "gap_type": "indirect", "valence_top_at": "near k = (0.04, 0.63, 0)", "conduction_bottom_at": "Γ", "least_direct_gap_eV": 4.58, "least_direct_gap_at": "Γ", "band_gap_with_spin_orbit_eV": 4.49}, "structure": {"cell": {"a": 6.068, "c": 8.627}, "sites": [["K", "2a", 0, 0, 0], ["K", "2c", 0, 0.5, 0.25], ["Ba", "2b", 0, 0, 0.5], ["Ge", "2d", 0, 0.5, 0.75], ["O", "8g", 0.1712, 0.3193, 0.6423]], "relaxed_in": "r²SCAN", "starting_structure": "a calculated one from the Alexandria database"}, "ground_state": {"method": "r²SCAN", "program": "dft", "energy_above_hull_meV_per_atom": 86, "band_gap_eV": 3.51, "magnetic_order": "none"}, "notes_on_the_results": {"notes": ["The gap with spin–orbit coupling is HSE06's, less the 0.01 eV that the coupling takes from the gap in r²SCAN on this structure."]}, "run_times": {"this_property": ["HSE06 single point with band energies (8 atoms, 3×3×3 k-mesh, bands at 5 k-points): 11 s on 16 vCPUs (Intel Xeon).", "r²SCAN+SOC single point with band energies (8 atoms, 4×4×4 k-mesh, with a search for the band edges over many further k-points): 21 s on 16 vCPUs (Intel Xeon).", "Together these used 8.5 vCPU-minutes.", "Of these, the runs added for a study of the band edges with spin–orbit coupling (methods run: r²SCAN+SOC) used 5.6 vCPU-minutes.", "A calculation may also rest on runs that weren't added for it."]}}